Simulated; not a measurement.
{"formula": "Sc4Ir3In", "space_group": "P4/mmm", "property": "Bader charges", "method": {"name": "r²SCAN, with Bader's analysis of the density", "program": "our DFT code", "known_error": "In our tests on over 100 crystals, our DFT code's and VASP's mean charges of an element differed by 0.01 e in the median, and by about 0.3 e at most, in perchlorates, where our DFT code's match a calculation with all the electrons."}, "notes": ["Sites are numbered by element in the order of the structure's list, and are given only where an element's atoms differ by 0.05 e or more.", "A Bader charge is not an oxidation state: in a salt it's usually smaller, and in an alloy it also counts how the atoms share the space.", "Our own script averages the atoms' charges, and gives any maximum of the density on a bond between two like atoms of a non-metal or metalloid to those atoms.", "Electrons between the atoms, as in an electride, count as an atom's unless the density has a maximum there.", "The values leave out spin–orbit coupling."], "caution": "The crystal's structure or ground state is in some doubt; see the notes after the results.", "structure": {"cell": {"a": 4.579, "c": 6.793}, "sites": [["Sc", "4i", 0, 0.5, 0.2362], ["Ir", "1a", 0, 0, 0], ["Ir", "1b", 0, 0, 0.5], ["Ir", "1c", 0.5, 0.5, 0], ["In", "1d", 0.5, 0.5, 0.5]], "relaxed_in": "r²SCAN", "starting_structure": "a calculated one from the Alexandria database"}, "values": {"mean_charges_e": {"Sc": 1.6, "Ir": -1.92, "In": -0.64}, "charges_of_unlike_sites_e": {"Ir1": -1.72, "Ir2": -2.05, "Ir3": -1.97}, "mean_basin_volumes_Å3": {"Sc": 10.2, "Ir": 26.4, "In": 22.7}}, "ground_state": {"method": "r²SCAN", "program": "our DFT code", "energy_above_hull_meV_per_atom": 78, "magnetic_order": "ferromagnetic", "kind_of_order_is_decided_in_this_method": false}, "notes_on_the_results": {"notes": ["The remaining notes are on the crystal's structure and ground state.", "The magnetic order is undecided, since the lowest states are too close to rank with confidence. DFT often gives a metal weak moments that the real one lacks, so this one's may not be real."]}, "run_times": {"this_property": ["Our DFT code, r²SCAN single point with Bader charges (8 atoms, 648 k-points, spin-polarised): 81 s on 4 vCPUs (Intel Xeon)."]}}